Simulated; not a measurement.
{"material": "amorphous Al₅₅Si₃₀La₁₅ oxynitride with 26% N", "nominal_atomic_percent": {"Al": 22.36, "La": 6.1, "N": 15.43, "O": 43.92, "Si": 12.19}, "how_its_cells_were_made": "The learned potential PET-MAD-S 1.6 cooled 6 melts of about 98 atoms (starting temperature 3700 to 4200 K) at 82 to 92 K/ps, with its pressure corrected to DFT's, to 45% of their starting temperature, and then to 300 K in a few ps. VASP, in r²SCAN+rVV10 without spin, then relaxed each glass's atoms and volume at 0 K. Springs kept the hot anions from pairing. So fast a quench leaves more disorder than a real glass has, and the composition may really crystallise or unmix.", "cell": "Number 2 of 6. One cell's values scatter about the glass's.", "atoms_in_the_cell": {"Al": 23, "La": 6, "N": 15, "O": 45, "Si": 12}, "structure": {"method": "A learned potential's quench, last relaxed in r²SCAN+rVV10 by our DFT code.", "cubic_cell_side_angstrom": 10.806, "positions_angstrom": {"Al": [[0.63, 10.05, 3.31], [0.46, 2.5, 2.0], [1.42, 7.31, 8.36], [3.52, 6.43, 4.12], [5.88, 1.46, 7.5], [5.39, 4.04, 4.1], [6.55, 9.78, 0.67], [4.86, 6.31, 1.91], [0.35, 6.36, 5.53], [4.79, 1.29, 10.24], [3.68, 3.62, 1.53], [7.82, 5.81, 0.97], [1.91, 5.76, 0.58], [8.65, 4.43, 9.34], [5.0, 0.85, 4.51], [1.88, 0.78, 9.04], [9.01, 7.61, 3.47], [7.34, 6.43, 7.44], [8.53, 4.64, 3.83], [5.93, 8.95, 3.22], [9.54, 2.22, 4.36], [1.66, 8.62, 5.81], [8.25, 0.43, 8.04]], "La": [[5.01, 9.3, 7.05], [10.01, 7.89, 0.07], [7.16, 2.41, 1.57], [3.13, 9.09, 0.4], [5.22, 4.42, 9.68], [2.07, 3.88, 6.73]], "N": [[1.94, 7.38, 4.47], [0.9, 0.91, 2.86], [8.5, 3.46, 5.19], [0.71, 6.07, 2.12], [2.26, 3.04, 2.41], [5.11, 7.25, 3.62], [8.64, 1.19, 3.12], [9.77, 6.11, 4.24], [10.6, 2.13, 0.32], [10.23, 3.56, 3.12], [5.89, 6.68, 6.3], [6.07, 6.4, 0.6], [4.01, 4.93, 5.06], [3.12, 6.9, 1.97], [7.6, 2.02, 7.43]], "O": [[7.9, 4.54, 2.15], [6.81, 5.26, 4.26], [5.72, 2.35, 3.87], [5.98, 3.91, 6.45], [10.64, 8.17, 8.55], [7.4, 9.74, 2.26], [10.54, 1.45, 5.63], [8.02, 4.79, 7.65], [3.65, 0.69, 3.37], [0.75, 10.61, 10.05], [3.43, 4.87, 0.3], [8.66, 7.2, 1.82], [7.33, 8.61, 10.41], [1.72, 7.17, 10.14], [3.94, 5.08, 7.73], [5.58, 9.97, 4.57], [8.48, 7.62, 7.14], [6.44, 6.54, 8.88], [4.79, 8.36, 9.7], [7.38, 3.77, 10.35], [4.74, 2.58, 0.62], [9.66, 10.34, 1.08], [9.74, 9.33, 3.44], [6.21, 0.54, 0.12], [5.14, 9.18, 1.59], [8.88, 5.93, 10.3], [2.5, 8.38, 7.32], [1.7, 0.53, 7.3], [2.2, 1.93, 5.08], [4.76, 0.89, 6.27], [3.39, 0.27, 9.85], [1.09, 4.87, 4.8], [0.85, 4.57, 10.67], [10.75, 8.14, 6.02], [8.98, 0.49, 9.62], [4.87, 4.58, 2.48], [9.3, 10.11, 7.18], [1.64, 2.53, 9.08], [1.38, 10.16, 5.01], [1.04, 6.0, 7.18], [6.5, 10.57, 8.02], [7.46, 7.91, 4.26], [4.96, 2.21, 8.77], [1.23, 8.82, 2.18], [10.08, 3.6, 8.85]], "Si": [[6.36, 6.77, 4.65], [9.72, 8.6, 7.25], [0.18, 5.03, 3.39], [2.35, 1.64, 3.36], [1.18, 0.83, 5.81], [8.84, 10.49, 2.56], [6.13, 7.52, 10.13], [7.66, 3.44, 6.6], [10.2, 0.55, 10.64], [1.68, 7.33, 2.73], [0.39, 3.23, 9.95], [4.93, 5.21, 6.45]]}}, "density": {"method": "The volume that VASP's r²SCAN+rVV10 gave after the learned potential's quench.", "known_error": "It was 4% from the measured density (root mean square) in 45 oxide glasses and dense films.", "g_per_cm3": 3.58}, "thermal_conductivity": {"method": "Calculated by the harmonic theory of Allen and Feldman, in r²SCAN+rVV10 without spin, by our plane-wave PAW DFT code. That relaxed the cell's atoms again at its volume, to 0.003 eV/Å, and found its force constants by perturbation theory, at 500 eV and Γ. They were interpolated to 4×4×4 wavevectors, with the long-ranged forces of the Born charges. A mode's diffusivity sums its couplings to the others by the heat flux, and we gave that sum's delta function a Gaussian's standard deviation of 1.4 meV, which is four spacings of the lower half of the modes. The modes have Bose–Einstein statistics, and the structure is frozen at every temperature. Anharmonicity, the long free paths of sound waves, any electrons' heat and a film's interfaces are left out.", "known_error": "It usually reads low, and it failed its check on films. For about 55 bulk oxide glasses at room temperature, it gave a median 0.8 of the measured value, and 0.65 to 1.1 for eight in ten. About a quarter of those were measured as diffusivities, which we multiplied by our own heat capacities. For 19 oxide and nitride films the median was 0.8 too, but that range was 0.5 to 1.6, and it predicted the changes between one laboratory's films no better than assuming none. In–Zn and In–Ga–Zn oxides read 0.45 to 0.75, and no oxide of Hf or Zr could be checked. Other temperatures are nearly unchecked, and the cold values can be much lower still, as Si₃N₄'s was at 100 K.", "at_300_k_w_per_m_k": 1.01, "along_x_y_and_z_at_300_k_w_per_m_k": [0.879, 1.04, 1.11], "by_temperature_w_per_m_k": {"100 K": 0.435, "150 K": 0.648, "200 K": 0.808, "250 K": 0.925, "300 K": 1.01, "400 K": 1.12, "500 K": 1.19, "600 K": 1.23}}, "dielectric_response": {"method": "Perturbation theory in r²SCAN+rVV10 by our DFT code, on a shifted 2×2×2 mesh, with the ions' part from the harmonic modes at Γ. One soft mode can dominate that part in a cell.", "known_error": "These weren't themselves checked against measurements. In 356 oxide cells both constants were a median 2% above those of a method in VASP, whose static constant erred by about 25% against measured oxides. That one was 1.6 to 1.8 times too high for five of nine films with much La or Zr, and only 0.4 to 0.6 of the four highest measured constants, those of Nb₂O₅, SrTa₂O₆, LaLuO₃ and a bismuth borate.", "electronic_dielectric_constant": 3.23, "static_dielectric_constant": 11.6, "mean_born_charges_e": {"Al": 2.71, "La": 4.0, "N": -2.25, "O": -1.98, "Si": 3.04}}, "run_times": ["r²SCAN+rVV10 relaxation, perturbation theory with a field and Allen–Feldman sums in our DFT code (101 atoms): 385 s on 16 vCPUs (AMD EPYC)."]}